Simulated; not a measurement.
{"formula": "BaGaPaO5", "space_group": "C2/c", "property": "lattice thermal conductivity", "of": {"temperature_K": 300}, "method": {"name": "harmonic phonons by finite displacements in r²SCAN", "program": "Our DFT code for the forces and phonopy 4.13 for the interpolation, with our own scripts for the force constants and sums", "known_error": "In our tests of r²SCAN, 11 of 136 crystals with a measured structure had an imaginary mode, and in 7 crystals whose lowest mode was at 20i to 73i cm⁻¹, VASP's lay within 9 cm⁻¹ of it."}, "notes": ["Wavevectors q are in the reciprocal axes of the conventional cell.", "The vibrations are calculated without spin–orbit coupling, which can shift them with such heavy atoms.", "The remaining notes are on the crystal's structure and ground state.", "Few compounds of Pa have been made, so a missing competing phase is likelier than usual.", "Where empty 5f levels set the gap, that in r²SCAN can be far narrower than a hybrid functional's, and we haven't tested it against measurement.", "With spin–orbit coupling a gap in r²SCAN is usually too narrow, so it needn't be nearer the real one than the gap without."], "values": {"conductivity_W_per_m_K": null}, "structure": {"cell": {"a": 7.31, "b": 9.894, "c": 7.99, "beta": 112.86}, "sites": [["Ba", "4e", 0, 0.3369, 0.25], ["Ga", "4e", 0, 0.6856, 0.25], ["Pa", "4a", 0, 0, 0], ["O", "4e", 0, 0.0746, 0.25], ["O", "8f", 0.095, 0.2045, 0.6121], ["O", "8f", 0.1911, 0.4323, 0.9035]], "relaxed_in": "r²SCAN", "starting_structure": "a calculated one from the Alexandria database"}, "ground_state": {"method": "r²SCAN", "program": "our DFT code", "energy_above_hull_meV_per_atom": 36, "magnetic_order": "none"}, "notes_on_the_results": {"notes": ["No conductivity was calculated, since the Boltzmann equation needs every phonon to be real.", "There are imaginary modes at 1 of the 6 wavevectors that were calculated. The lowest calculated mode is 13i cm⁻¹ at q = (1/2, 1/2, 1/2). It has 78% of its kinetic energy on Ba and 10% on Pa. Ba moves furthest. So the crystal would probably distort at 0 K, unless zero-point motion prevents it. Heat can make such a structure stable, which harmonic phonons can't show. The interpolation between the waves goes down to 24i cm⁻¹, which may be its own error."]}, "run_times": {"this_property": ["Our DFT code, r²SCAN single point, 31 runs (16 atoms, 4×4×4 k-mesh): 13 to 43 s each on 4 vCPUs, summing to 17 min.", "Our DFT code, r²SCAN single point, 91 runs (32 atoms, 32 k-points): 10 to 70 s each on 16 vCPUs, summing to 40 min.", "Our DFT code, r²SCAN DFPT permittivity and Born charges with their ground state (16 atoms, 45 k-points): 1.9 min on 16 vCPUs (Intel Xeon).", "phonopy, phonon spectrum and thermal properties from given force constants (16 atoms): 7 s on 4 vCPUs (AMD EPYC).", "phonopy, phonon density of states from given force constants (16 atoms): 3 s on 4 vCPUs (AMD EPYC).", "Together these used 12 vCPU-hours."]}}